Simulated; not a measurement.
{"formula": "RbCaF3", "space_group": "Pm-3m", "property": "the elastic constants, and the bulk, shear and Young's moduli", "method": {"name": "small strains, starting from the crystal as relaxed in vdW-DF-cx", "program": "VASP 6.6.1", "run_in": "vdW-DF-cx", "as_run": ["VASP strained the relaxed crystal, in vdW-DF-cx."], "in_general": "The cell is strained slightly along each independent direction, its atoms are relaxed, and the elastic constants are read from the stresses, in the ground state's own method and magnetic order. The moduli are Hill's means for a dense polycrystal at 0 K. They say how a perfect crystal gives at first, and nothing of when it yields or breaks. Our DFT code, VASP or ABINIT gives the forces and stresses, and our own scripts fit the constants to them. Outside our DFT code they also relax the atoms, and they correct VASP's stress for its cutoff."}, "notes": ["VASP strained the relaxed crystal, in vdW-DF-cx."], "structure": {"cell": {"a": 4.46}, "sites": [["Rb", "1a", 0, 0, 0], ["Ca", "1b", 0.5, 0.5, 0.5], ["F", "3c", 0, 0.5, 0.5]], "relaxed_in": "vdW-DF-cx", "starting_structure": "a measured one from the Crystallography Open Database"}, "values": {"bulk_modulus_in_GPa": 49, "shear_modulus_in_GPa": 28, "Young's_modulus_in_GPa": 71}, "notes_on_the_results": {"notes": ["Elastic constants in GPa (atoms relaxed under strains of about 1%): C₁₁ = 110, C₁₂ = 19.2, C₄₄ = 20.5.", "A polycrystal, by Hill's mean: bulk modulus 49.5 GPa, shear modulus 28.4 GPa, Young's modulus 71.5 GPa, Poisson's ratio 0.26."]}, "run_times": {"this_calculation": ["The learned potential PET-OMat, finite-difference Hessian to precondition DFT's relaxation, 2 runs (5 atoms): 1 s each on 4 vCPUs (AMD EPYC).", "VASP, vdW-DF-cx relaxation in a fixed cell for the elastic constants, 2 runs (5 atoms, 256 k-points, 1 step): 29 to 34 s each on 16 vCPUs (AMD EPYC).", "Together these used 17 vCPU-minutes."]}}